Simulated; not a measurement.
{"formula": "CaCo2Ge2", "space_group": "I4/mmm", "property": "dilute substitutional solute", "of": {"solute": "Hf"}, "method": {"name": "r²SCAN supercell, relaxed in a fixed cell and corrected for its strain", "program": "dft", "known_error": "In pure non-magnetic metals, plain r²SCAN missed 22 measured heats of solution by 0.13 eV on average and up to 0.5, 32 changes of volume by 0.6 Å³ and up to 3.8, with transition metals' the worst, and 18 bindings with a vacancy by 0.07 eV and up to 0.2, and all three heats at saturation were 0.3 to 0.7 eV too high; no compound was checked; no magnet was checked in this functional."}, "notes": ["One atom of Hf took the place of one of Ca or Co or Ge in an antiferromagnetic supercell of 80 atoms that repeats every 11.2 Å, and the atoms were relaxed in the fixed cell. Each of three unlike sites was calculated."], "caution": "The crystal's structure or ground state is in some doubt; see the notes after the results.", "structure": {"cell": {"a": 3.946, "c": 10.279}, "sites": [["Ca", "2a", 0, 0, 0], ["Co", "4d", 0, 0.5, 0.25], ["Ge", "4e", 0, 0, 0.368]], "relaxed_in": "r²SCAN", "starting_structure": "a calculated one from the Materials Project"}, "values": {"replaces": "Ca", "heat_of_solution_from_its_element_eV": -0.8, "chemical_potential_of_the_replaced_atom_for_that_heat_from_its_element_eV": -1.58, "heat_of_solution_at_saturation_eV": 1.0, "change_of_volume_Å3_per_solute_atom": -11.0}, "ground_state": {"method": "r²SCAN", "program": "dft", "energy_above_hull_meV_per_atom": 0, "magnetic_order": "antiferromagnetic", "kind_of_order_is_decided_in_this_method": false}, "notes_on_the_results": {"notes": ["Its heat of solution on Ca is −0.80 eV, counted from hcp Hf (space group P6_3/mmc), so dissolving it gives off heat. That is for the growth of the host that favours the solute most, with a chemical potential, counted from the element at 0 K, of −1.58 eV for Ca, in equilibrium with solid CoGe (structure by analogy). The heat would be 0.50 eV on Co and 1.55 eV on Ge, in the growth that favours each. So those differences needn't be site preferences. The Hf prefers the site of Ca to that of Co by 1.29 eV where the host is grown poorest in Ca or Co, and the site of Ca to that of Co by 0.91 eV where it is poorest in Ge. At saturation the heat on Ca is 1.00 eV, with chemical potentials, counted from the elements at 0 K, of −1.79 eV for Hf and −1.58 eV for Ca, in equilibrium with solid CoGe (structure by analogy), solid CaGe₂ from the Materials Project and solid Hf₄Co₇Ge₆ from the Materials Project. That heat depends on how stable solid CoGe really is, for which only a predicted structure was used. The higher the heat at saturation, the less dissolves.", "With the Hf on Ca, relaxing moves the nearest atoms: 8 Ge by 0.05 Å inwards; 8 Co by 0.05 Å inwards. The Hf stays on the site, and as nearest neighbours has 8 Ge at 3.05 Å and 8 Co at 3.19 Å. By the cell's stress and the host's bulk modulus, each atom of Hf would shrink the crystal by 11.0 Å³, or 69% of a mean atom's volume. For the fixed cell's strain, 0.02 eV has been taken off its energy there. For a large misfit, larger cells changed the heats by up to 0.2 eV in our three tests, and may change them by more. The Hf has next to no moment.", "On Co the Hf would change the volume by +21.7 Å³, and has 4 Ge at 2.57 Å and 4 Co at 2.74 Å. On Ge it would change the volume by +10.4 Å³, and has 4 Co at 2.38 Å and 1 Ge at 2.82 Å.", "No site between the atoms was calculated. Each cell was relaxed again after the Hf had been pushed 0.3 Å off its place, so that no symmetry could hold it. That gained no more than 0.02 eV. A lower form may still have been missed. Zero-point motion and the entropy of vibrations are left out.", "The remaining notes are on the crystal's structure and ground state.", "The magnetic order is undecided, since the lowest states are too close to rank with confidence. DFT often gives a metal weak moments that the real one lacks, so this one's may not be real."]}, "run_times": {"this_property": ["Choice of a supercell: 4 s on 16 vCPUs (AMD EPYC).", "r²SCAN single point, 7 runs (spin-polarised): from 16 s (10 atoms, 1,176 k-points) to 16 min (80 atoms, 147 k-points) on 16 vCPUs, summing to 33 min.", "r²SCAN relaxation in a fixed cell, 9 runs (80 atoms, 16 k-points, spin-polarised): from 74 s (4 steps) to 14 min (6 steps) on 16 vCPUs (Intel Xeon), summing to 46 min.", "Together these used 21 vCPU-hours.", "Its runs, timed or not, include those on the perfect crystal, but not any shared ones behind its elements' energies and its competing phases."]}}